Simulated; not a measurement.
{"formula": "V2O5", "space_group": "Pmmn", "property": "surface energy and band edges", "of": {"face": "(0 0 1)", "termination": "O, with V at 1.58 Å beneath it as cut"}, "method": {"name": "r²SCAN+rVV10 on a slab, with HSE06 for the band edges that are marked so", "program": "dft", "known_error": "In our tests on ten faces, ionisation energies were on average 0.4 eV off in HSE06 and 0.8 in r²SCAN, and up to 1.1 and 1.7 too low (MgO), and seven faces' affinities 0.3 and 0.4 eV off on average, and up to 0.9 and 1.2; the surface energy is untested."}, "notes": ["The cut breaks no bond between nearest neighbours.", "The slab is bare and stoichiometric. A learned potential (PET-OMat) chose its cut and starting positions, from which r²SCAN+rVV10 relaxed it, with its middle held. A reconstruction may have been missed.", "The remaining notes are on the crystal's structure and ground state.", "A real form can lie above another if it is made at high pressure or temperature. DFT can also misrank two forms, as r²SCAN puts rutile above anatase, and hcp Co above bcc.", "In our tests on thirteen oxides of pentavalent V, the gap in r²SCAN was from 13% narrower than the measured one to 30% wider, and more often wider."], "caution": "The crystal's structure or ground state is in some doubt; see the notes after the results.", "values": {"surface_energy_J_per_m2": 0.26, "ionisation_energy_eV": 8.91, "electron_affinity_eV": 6.86, "ionisation_energy_hse06_eV": 9.64, "electron_affinity_hse06_eV": 6.38, "gap_at_face_eV": 2.05, "tensile_surface_stress_averaged_over_directions_N_per_m": 0.9, "outer_atoms_move_out_from_slab_middle_A": {"O": 0.04}}, "measured": ["Measured on V2O5 (Pmmn): electron affinity 6.46 eV."], "structure": {"origin_choice": 2, "cell": {"a": 3.535, "b": 11.564, "c": 4.222}, "sites": [["V", "4e", 0.25, 0.1018, 0.1118], ["O", "2a", 0.25, 0.25, 1.0064], ["O", "4e", 0.25, 0.1032, 0.4852], ["O", "4e", 0.25, 0.5687, 0.9962]], "relaxed_in": "r²SCAN+rVV10", "starting_structure": "a measured one from the Crystallography Open Database", "slab": {"atoms": 70, "thickness_A": 21.1, "surface_cell": {"a": 3.54, "b": 11.56, "gamma": 90.0}}}, "ground_state": {"method": "r²SCAN+rVV10", "program": "dft", "energy_above_hull_meV_per_atom": 13, "magnetic_order": "none"}, "notes_on_the_results": {"notes": ["The remaining notes are on the crystal's structure and ground state.", "The crystal lies 13 meV per atom above another structure of this formula, one from our own calculations in space group P4/n."]}, "run_times": {"this_property": ["The learned potential PET-OMat, first guess at the structure, which DFT may not use (14 atoms): 10 s on 4 vCPUs (AMD EPYC).", "The learned potential PET-OMat, screening and relaxations of candidate slabs (at most 128 atoms, 12 faces): 7.5 min on 16 vCPUs (AMD EPYC).", "r²SCAN+rVV10 relaxation in a fixed cell, 2 runs (10 k-points, cell with vacuum): 15 s (42 atoms, 5 steps) and 42 s (70 atoms, 6 steps) on 16 vCPUs (AMD EPYC).", "r²SCAN+rVV10 single point, 2 runs (12 k-points, cell with vacuum): 13 s (42 atoms) and 27 s (70 atoms) on 16 vCPUs (AMD EPYC).", "r²SCAN+rVV10 single point, 2 runs: 8 s (14 atoms, 72 k-points) and 29 s (42 atoms, 8 k-points, cell with vacuum) on 4 vCPUs (AMD EPYC).", "r²SCAN+rVV10 single point with band energies (70 atoms, 12 k-points, bands at 23 k-points, cell with vacuum): 59 s on 16 vCPUs (AMD EPYC).", "r²SCAN+rVV10 single point with band energies, 2 runs (14 atoms, bands at 1 k-point): 6 s (36 k-points) and 7 s (64 k-points) on 4 vCPUs (AMD EPYC).", "HSE06 single point with band energies (14 atoms, 64 k-points, bands at 3 k-points): 34 s on 16 vCPUs (Intel Xeon).", "HSE06 single point (42 atoms, 8 k-points, cell with vacuum): 7.0 min on 16 vCPUs (AMD EPYC).", "Together these used 4.8 vCPU-hours."]}}